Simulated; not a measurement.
{"material": "amorphous Hf₈₀Y₁₂Sr₈ oxynitride with 6% N", "nominal_atomic_percent": {"Hf": 28.51, "N": 3.86, "O": 60.5, "Sr": 2.85, "Y": 4.28}, "how_its_cells_were_made": "The learned potential PET-MAD-S 1.6 cooled 6 melts of about 100 atoms (starting temperature 4400 to 4500 K) at 97 to 99 K/ps, with its pressure corrected to DFT's, to 45% of their starting temperature, and then to 300 K in a few ps. VASP, in r²SCAN+rVV10 without spin, then relaxed each glass's atoms and volume at 0 K. Springs kept the hot anions from pairing. So fast a quench leaves more disorder than a real glass has, and the composition may really crystallise or unmix.", "cell": "Number 6 of 6. One cell's values scatter about the glass's.", "atoms_in_the_cell": {"Hf": 29, "N": 4, "O": 61, "Sr": 3, "Y": 4}, "structure": {"method": "A learned potential's quench, last relaxed in r²SCAN+rVV10 by our DFT code.", "cubic_cell_side_angstrom": 11.024, "positions_angstrom": {"Hf": [[9.22, 2.81, 9.49], [8.14, 9.63, 6.63], [9.26, 1.82, 1.89], [0.13, 7.87, 7.16], [2.1, 5.16, 5.13], [5.61, 1.59, 3.4], [3.93, 2.5, 6.73], [9.46, 4.8, 0.8], [8.16, 6.63, 8.73], [9.1, 7.99, 0.69], [9.87, 10.76, 9.38], [1.54, 8.97, 10.3], [1.85, 8.59, 4.64], [4.48, 4.58, 3.3], [2.26, 10.86, 7.63], [0.34, 5.54, 9.36], [9.41, 4.68, 6.14], [0.06, 10.25, 1.79], [3.22, 7.59, 7.93], [10.37, 6.67, 3.69], [6.51, 0.57, 8.5], [5.03, 9.79, 5.66], [7.75, 4.67, 3.4], [3.87, 4.64, 10.08], [6.54, 3.85, 8.37], [2.01, 6.01, 1.61], [6.45, 10.08, 0.24], [0.7, 2.42, 7.01], [8.37, 1.76, 5.73]], "N": [[1.18, 7.41, 8.91], [10.48, 9.33, 10.92], [2.22, 3.3, 5.91], [8.64, 6.04, 4.66]], "O": [[10.15, 2.65, 5.64], [8.28, 6.13, 1.7], [2.46, 1.83, 8.17], [4.08, 6.51, 9.27], [9.46, 3.81, 2.65], [8.36, 0.54, 7.5], [1.96, 6.68, 6.46], [4.12, 5.54, 5.02], [0.21, 1.39, 2.05], [4.64, 7.98, 6.55], [6.47, 0.52, 1.65], [1.08, 0.61, 6.2], [7.76, 7.77, 7.15], [3.14, 9.35, 8.93], [1.86, 9.11, 6.62], [7.54, 7.72, 10.26], [3.77, 9.14, 4.16], [10.12, 8.35, 2.47], [3.94, 0.35, 6.51], [9.88, 9.3, 7.78], [6.03, 2.13, 7.17], [3.73, 2.85, 10.95], [7.79, 10.4, 9.72], [9.23, 10.85, 2.07], [7.72, 3.68, 5.16], [0.04, 5.19, 5.04], [5.85, 4.48, 10.31], [0.0, 5.74, 1.85], [6.1, 0.23, 4.71], [5.99, 3.39, 2.41], [9.89, 6.47, 10.45], [6.8, 8.83, 4.98], [9.65, 1.18, 10.82], [10.88, 8.06, 5.13], [8.88, 10.78, 5.15], [4.61, 2.84, 4.64], [8.31, 4.73, 9.53], [7.5, 8.9, 1.56], [1.69, 6.89, 3.58], [3.9, 0.89, 2.7], [8.28, 3.12, 0.59], [6.08, 5.86, 3.41], [2.42, 4.41, 3.16], [6.25, 10.04, 7.29], [10.72, 3.82, 10.53], [3.99, 5.46, 1.38], [9.91, 6.29, 7.62], [1.9, 5.2, 10.66], [6.9, 5.53, 7.43], [1.82, 10.58, 0.67], [10.56, 1.61, 8.55], [0.16, 4.2, 7.89], [8.49, 3.25, 7.5], [1.37, 9.99, 3.34], [2.12, 7.91, 0.97], [4.89, 9.02, 0.74], [4.4, 3.89, 8.17], [7.21, 2.23, 9.52], [7.95, 1.64, 3.56], [5.37, 0.44, 10.14], [0.92, 10.62, 9.15]], "Sr": [[1.5, 1.83, 10.69], [5.93, 6.8, 0.9], [1.83, 1.71, 3.86]], "Y": [[5.85, 2.42, 0.29], [3.4, 9.88, 2.01], [7.71, 10.2, 3.4], [6.31, 6.73, 5.61]]}}, "density": {"method": "The volume that VASP's r²SCAN+rVV10 gave after the learned potential's quench.", "known_error": "It was 4% from the measured density (root mean square) in 45 oxide glasses and dense films.", "g_per_cm3": 8.46}, "thermal_conductivity": {"method": "Calculated by the harmonic theory of Allen and Feldman, in r²SCAN+rVV10 without spin, by our plane-wave PAW DFT code. That relaxed the cell's atoms again at its volume, to 0.003 eV/Å, and found its force constants by perturbation theory, at 500 eV and Γ. They were interpolated to 4×4×4 wavevectors, with the long-ranged forces of the Born charges. A mode's diffusivity sums its couplings to the others by the heat flux, and we gave that sum's delta function a Gaussian's standard deviation of 1.1 meV, which is four spacings of the lower half of the modes. The modes have Bose–Einstein statistics, and the structure is frozen at every temperature. Anharmonicity, the long free paths of sound waves, any electrons' heat and a film's interfaces are left out.", "known_error": "It usually reads low, and it failed its check on films. For about 55 bulk oxide glasses at room temperature, it gave a median 0.8 of the measured value, and 0.65 to 1.1 for eight in ten. About a quarter of those were measured as diffusivities, which we multiplied by our own heat capacities. For 19 oxide and nitride films the median was 0.8 too, but that range was 0.5 to 1.6, and it predicted the changes between one laboratory's films no better than assuming none. In–Zn and In–Ga–Zn oxides read 0.45 to 0.75, and no oxide of Hf or Zr could be checked. Other temperatures are nearly unchecked, and the cold values can be much lower still, as Si₃N₄'s was at 100 K.", "at_300_k_w_per_m_k": 0.76, "along_x_y_and_z_at_300_k_w_per_m_k": [0.739, 0.772, 0.769], "by_temperature_w_per_m_k": {"100 K": 0.396, "150 K": 0.532, "200 K": 0.634, "250 K": 0.708, "300 K": 0.76, "400 K": 0.825, "500 K": 0.861, "600 K": 0.883}}, "dielectric_response": {"method": "Perturbation theory in r²SCAN+rVV10 by our DFT code, on a shifted 2×2×2 mesh, with the ions' part from the harmonic modes at Γ. One soft mode can dominate that part in a cell.", "known_error": "These weren't themselves checked against measurements. In 356 oxide cells both constants were a median 2% above those of a method in VASP, whose static constant erred by about 25% against measured oxides. That one was 1.6 to 1.8 times too high for five of nine films with much La or Zr, and only 0.4 to 0.6 of the four highest measured constants, those of Nb₂O₅, SrTa₂O₆, LaLuO₃ and a bismuth borate.", "electronic_dielectric_constant": 4.26, "static_dielectric_constant": 19.2, "mean_born_charges_e": {"Hf": 4.83, "N": -3.11, "O": -2.48, "Sr": 2.63, "Y": 3.89}}, "run_times": ["r²SCAN+rVV10 relaxation, perturbation theory with a field and Allen–Feldman sums in our DFT code (101 atoms): 870 s on 16 vCPUs (AMD EPYC)."]}